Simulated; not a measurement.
{"formula": "ScAg4Sn", "space_group": "P6/mmm", "property": "relaxed structure and formation energy", "method": {"name": "r²SCAN", "program": "dft", "known_error": "On alloys and other crystals with few anions or none in our tests, it missed measured formation enthalpies by 0.05 eV per atom and volumes by 1.5% on average. Its competing phases and elements may have used any of our builds. Put on one zero, their energies agreed within 0.13 meV per atom in nine of ten, but about one magnetic run in fifty ended in another state."}, "notes": ["A learned potential took the relaxation's first steps, and DFT finished it. No distortion of lower symmetry was looked for, except any that an order of spins or orbitals brings, so the crystal may be unstable against one.", "The values with spin–orbit coupling rest on a further run, with no atom moved. All the others leave it out.", "The hull is built from a list of measured and predicted phases of these elements, in the same method. Most of those were relaxed by a learned potential and then loosely by DFT, which in a few left the potential's cell as it was.", "In our tests the cohesive energies of 22 transition metals missed by 0.4 eV per atom on average, and a compound carries its elements' errors in proportion.", "The states at the Fermi level are averaged over about 0.1 eV.", "The formation energy is relative to hcp Sc (ferromagnetic in r²SCAN, unlike the real metal; the moments lower that metal by about 40 meV per Sc atom), fcc Ag and grey Sn.", "Our list of phases has no other structure of this formula, so none was compared.", "r²SCAN puts grey tin, the reference for Sn, about 0.1 eV per atom too far below white tin, the metal (against the real difference in Mehl et al., arXiv:2010.07168). So a metal's formation energy can be about 0.1 eV too high for each Sn atom, as our fit to measured intermetallics also finds, with a wide scatter. That changes its energy above the hull only where elemental Sn is a competing phase."], "values": {"formation_energy_eV_per_atom": -0.145, "energy_above_hull_meV_per_atom": 105, "cohesive_energy_eV_per_atom": 3.27, "band_gap_eV": 0.0, "states_at_fermi_level_per_eV_per_atom": 0.33, "unenhanced_sommerfeld_coefficient_mJ_per_K2_per_mol_of_atoms": 0.77, "density_g_per_cm3": 8.5, "volume_Å3_per_atom": 19.37, "magnetic_order": "none", "formation_energy_with_spin_orbit_eV_per_atom": -0.145, "band_gap_with_spin_orbit_eV": 0.0, "states_at_fermi_level_with_spin_orbit_per_eV_per_atom": 0.33, "dimensions_of_bonding": 3, "is_polar": false, "nearest_neighbours_Å": {"Ag–Ag": 2.77, "Sc–Sn": 2.92}, "neighbours": {"Sc": "2 Sn at 2.92 Å and 12 Ag at 3.11 Å", "Ag": "5 Ag (3 at 2.77, 1 at 2.84 and 1 at 3.00 Å), 3 Sc at 3.11 Å and 3 Sn at 3.15 Å", "Sn": "2 Sc at 2.92 Å and 12 Ag at 3.15 Å"}, "lowest_mixture_of_other_formulas": [{"formula": "ScAgSn", "space_group": "P6_3mc", "share_of_atoms": 0.5, "formation_energy_eV_per_atom": -0.499, "structure_is_by_analogy": true}, {"formula": "Ag", "share_of_atoms": 0.5}], "energy_above_that_mixture_meV_per_atom": 105}, "structure": {"cell": {"a": 4.792, "c": 5.844}, "sites": [["Sc", "1a", 0, 0, 0], ["Ag", "4h", "1/3", "2/3", 0.2429], ["Sn", "1b", 0, 0, 0.5]], "relaxed_in": "r²SCAN", "before_relaxation": {"source": "a calculated one from the Alexandria database", "space_group": "P6/mmm", "cell": {"a": 4.816, "c": 5.942}, "sites": [["Sc", "1a", 0, 0, 0], ["Ag", "4h", "1/3", "2/3", 0.2427], ["Sn", "1b", 0, 0, 0.5]]}}, "notes_on_the_results": {"notes": ["The ScAgSn in the mixture lies 9 meV per atom below a measured form, which is in space group Ima2 (COD 4307155).", "No lower state came from starting with parallel or opposed spins."]}, "run_times": {"relaxation_and_ground_state": ["The learned potential PET-MAD, first guess at the structure, which DFT may not use (6 atoms): 13 s on 4 vCPUs (AMD EPYC).", "r²SCAN single point, 7 runs: from 6 s (6 atoms, 384 k-points, light settings) to 18 s (12 atoms, 192 k-points, spin-polarised, light settings) on 4 vCPUs (AMD EPYC), summing to 71 s.", "r²SCAN single point, 2 runs (12 atoms, 192 k-points, spin-polarised, light settings): 11 to 13 s each on 16 vCPUs (AMD EPYC).", "r²SCAN relaxation (6 atoms, 448 k-points, 4 steps): 12 s on 4 vCPUs (AMD EPYC).", "r²SCAN single point with band energies (6 atoms, 448 k-points, bands at 162 k-points): 12 s on 4 vCPUs (AMD EPYC).", "r²SCAN single point with density of states (6 atoms, 180 k-points, 1,440-point k-mesh for the density of states): 12 s on 4 vCPUs (AMD EPYC).", "r²SCAN+SOC single point with density of states (6 atoms, 180 k-points, 1,440-point k-mesh for the density of states): 10 s on 16 vCPUs (AMD EPYC).", "Together these used 17 vCPU-minutes."]}}